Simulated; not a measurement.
{"formula": "SrPdIn4", "space_group": "Cmcm", "property": "dilute substitutional solute", "of": {"solute": "Pt"}, "method": {"name": "r²SCAN supercell, relaxed in a fixed cell and corrected for its strain", "program": "dft", "known_error": "In pure non-magnetic metals, plain r²SCAN missed 22 measured heats of solution by 0.13 eV on average and up to 0.5, 32 changes of volume by 0.6 Å³ and up to 3.8, with transition metals' the worst, and 18 bindings with a vacancy by 0.07 eV and up to 0.2, and all three heats at saturation were 0.3 to 0.7 eV too high; no compound was checked."}, "notes": ["One atom of Pt took the place of one of Pd or In or Sr in a supercell of 48 atoms that repeats every 11.0 Å, and the atoms were relaxed in the fixed cell. Each of five unlike sites was calculated.", "An element's sites are numbered in the order in which the structure lists them."], "values": {"replaces": "Pd", "heat_of_solution_from_its_element_eV": -1.49, "chemical_potential_of_the_replaced_atom_for_that_heat_from_its_element_eV": -1.14, "heat_of_solution_at_saturation_eV": 0.01, "change_of_volume_Å3_per_solute_atom": -0.5}, "structure": {"cell": {"a": 4.583, "b": 17.196, "c": 7.516}, "sites": [["Sr", "4c", 0, 0.3766, 0.25], ["Pd", "4c", 0, 0.7251, 0.25], ["In", "4a", 0, 0, 0], ["In", "4c", 0, 0.5697, 0.25], ["In", "8f", 0, 0.1851, 0.0511]], "relaxed_in": "r²SCAN", "starting_structure": "a calculated one from the Materials Project"}, "ground_state": {"method": "r²SCAN", "program": "dft", "energy_above_hull_meV_per_atom": 2, "magnetic_order": "none"}, "notes_on_the_results": {"notes": ["Its heat of solution on Pd is −1.49 eV, counted from fcc Pt (space group Fm-3m), so dissolving it gives off heat. That is for the growth of the host that favours the solute most, with a chemical potential, counted from the element at 0 K, of −1.14 eV for Pd, in equilibrium with solid Pd₂In₃ from the Materials Project and solid Pd₃In₇ from the Materials Project. The heat would be −0.37 eV on In1, −0.12 eV on In2, 0.16 eV on In3 and 0.23 eV on Sr, in the growth that favours each. At saturation the heat on Pd is 0.01 eV, with chemical potentials, counted from the elements at 0 K, of −1.50 eV for Pt and −1.14 eV for Pd, in equilibrium with solid Pd₂In₃ from the Materials Project, solid Pd₃In₇ from the Materials Project, solid SrIn₂ from the Materials Project and solid SrPtIn₄ from the Materials Project. With little or no cost even then, it may dissolve far beyond the dilute limit, or form a compound that isn't listed.", "With the Pt on Pd, relaxing moves the nearest atoms: 7 In by 0.01 Å outwards. The Pt stays on the site, and as nearest neighbours has 7 In at 2.69 to 2.82 Å. By the cell's stress and the host's bulk modulus, each atom of Pt would shrink the crystal by 0.5 Å³, or 2% of a mean atom's volume. The Pt has next to no moment.", "On In1 the Pt would change the volume by −13.9 Å³, and has 8 In at 2.85 to 3.79 Å and 4 Sr at 3.65 Å. On In2 it would change the volume by −10.0 Å³, and has 1 Pd at 2.82 Å, 4 In at 2.82 Å and 1 Sr at 3.20 Å. On In3 it would change the volume by −8.4 Å³, and has 6 In at 2.80 to 3.33 Å, 3 Pd at 2.92 to 3.01 Å and 2 Sr at 3.25 Å. On Sr it would change the volume by −7.4 Å³, ends 1.81 Å off the site, and has 5 In at 2.71 to 2.91 Å, 1 Sr at 2.98 Å and 1 Pd at 3.19 Å.", "No site between the atoms was calculated. Each cell was relaxed again after the Pt had been pushed 0.3 Å off its place, so that no symmetry could hold it. That gained no more than 0.02 eV. A lower form may still have been missed. Zero-point motion and the entropy of vibrations are left out."]}, "run_times": {"this_property": ["Choice of a supercell: 3 s on 16 vCPUs (AMD EPYC).", "r²SCAN single point (12 atoms, 560 k-points): 5.7 min on 4 vCPUs (AMD EPYC).", "r²SCAN single point, 12 runs: from 36 s (48 atoms, 18 k-points, spin-polarised) to 7.6 min (48 atoms, 140 k-points) on 16 vCPUs, summing to 28 min.", "r²SCAN relaxation in a fixed cell, 15 runs (48 atoms, 18 k-points): from 33 s (4 steps) to 2.8 min (13 steps) on 16 vCPUs, summing to 21 min.", "Together these used 13 vCPU-hours.", "Its runs, timed or not, include those on the perfect crystal, but not any shared ones behind its elements' energies and its competing phases."]}}